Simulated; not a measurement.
{"formula": "NiIn10S10", "space_group": "Pbam", "property": "spin–orbit splittings at the band edges", "method": {"name": "r²SCAN with spin–orbit coupling", "program": "dft", "known_error": "In our tests on 11 semiconductors with no atom heavier than tellurium, r²SCAN's split-off energies were typically 5% under the measured ones (in Carrier and Wei, arXiv:cond-mat/0403409), while its gaps are usually too narrow, and its spin splittings have had only one test against measurement (Sakano et al., arXiv:1205.3005)."}, "notes": ["The bands, and so the gap, were made self-consistent with spin–orbit coupling, with no atom moved.", "The crystal has an inversion, which with time reversal keeps every level twofold, so no band's spins are split.", "Coordinates of k are in the reciprocal axes of the conventional cell."], "caution": "The crystal's structure or ground state is in some doubt; see the notes after the results.", "values": {"r²SCAN_gap_without_the_coupling_eV": 0.15, "r²SCAN_gap_with_the_coupling_eV": 0.15, "valence_top_at": "zone-boundary point k = (0, 0, 0.5)", "conduction_bottom_at": "zone-boundary point k = (0, 0, 0.5)", "valence_spin_splitting_meV": 0, "valence_spin_splitting_coefficient_α_eV_Å": 0, "conduction_spin_splitting_meV": 0, "conduction_spin_splitting_coefficient_α_eV_Å": 0}, "structure": {"cell": {"a": 11.32, "b": 11.999, "c": 7.346}, "sites": [["Ni", "2a", 0, 0, 0], ["In", "4f", 0, 0.5, 0.2676], ["In", "4g", 0.1596, 0.1491, 0], ["In", "4h", 0.1494, 0.2219, 0.5], ["In", "8i", 0.1197, 0.9103, 0.2433], ["S", "4g", 0.1138, 0.6072, 0], ["S", "4h", 0.0715, 0.7737, 0.5], ["S", "4h", 0.2194, 0.0322, 0.5], ["S", "8i", 0.1702, 0.3241, 0.2166]], "relaxed_in": "r²SCAN", "starting_structure": "a calculated one from the Open Quantum Materials Database"}, "ground_state": {"method": "r²SCAN", "program": "dft", "energy_above_hull_meV_per_atom": 55, "magnetic_order": "none"}, "notes_on_the_results": {"notes": ["Without the coupling, neither edge is a threefold level that lies clear of the other bands, so no split-off energy is given.", "The remaining notes are on the crystal's structure and ground state.", "In r²SCAN, a gap as narrow as this crystal's is often half the real one, or less."]}, "run_times": {"this_property": ["r²SCAN+SOC single point with band energies (42 atoms, 16 k-points, with a search for the band edges over many further k-points): 2.9 min on 16 vCPUs (Intel Xeon)."]}}